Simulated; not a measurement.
{"formula": "BaBiRuO6", "space_group": "P312", "property": "band gap", "method": {"name": "HSE06, without phonons or spin–orbit coupling", "program": "dft", "known_error": "In our one test on a magnet of a 4d or 5d metal HSE06's gap was about 2 eV wider than the measured one, and in 44 magnetic insulators of 3d metals it missed by 0.7 eV on average."}, "notes": ["Whether the gap is direct is judged in the zone of the magnetic cell, which is 4 times as large as the crystal's primitive cell and folds its bands.", "Spin–orbit coupling, which is left out, may change this gap.", "The remaining notes are on the crystal's structure and ground state.", "The magnetic orders were compared without spin–orbit coupling, which is strong on Ru, and can change which is lowest.", "r²SCAN can choose the wrong magnetic order, or give one to a crystal that really has none."], "caution": "The crystal's structure or ground state is in some doubt; see the notes after the results.", "structure": {"cell": {"a": 5.432, "c": 5.736}, "sites": [["Ba", "1a", 0, 0, 0], ["Bi", "1d", "1/3", "2/3", 0.5], ["Ru", "1f", "2/3", "1/3", 0.5], ["O", "6l", 0.3918, 0.0242, 0.6959]], "relaxed_in": "r²SCAN", "starting_structure": "a calculated one from the Alexandria database"}, "values": {"band_gap_eV": 2.12, "gap_type": "indirect", "least_direct_gap_eV": 2.18, "band_gap_with_spin_orbit_eV": null}, "ground_state": {"method": "r²SCAN", "program": "dft", "energy_above_hull_meV_per_atom": 12, "band_gap_eV": 0.95, "band_gap_with_spin_orbit_eV": 0.94, "magnetic_order": "antiferromagnetic"}, "notes_on_the_results": {"notes": ["HSE06 with spin–orbit coupling isn't set up here for magnets. The change that the coupling makes in r²SCAN would leave a gap of 2.12 eV, but what it does to this partly filled shell there needn't hold in HSE06.", "The remaining notes are on the crystal's structure and ground state.", "A non-collinear magnetic order, of which none was calculated, is likely to be lower.", "In its magnetic order, a distortion shifts atoms by up to 0.01 Å, which is averaged out in the structure that is given."]}, "run_times": {"this_property": ["HSE06 single point with band energies (36 atoms, 16 k-points, bands at 5 k-points, spin-polarised): 2.1 min on 32 vCPUs (AMD EPYC)."]}}